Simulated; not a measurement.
{"title": "Diffusion of Pt through TaSi₂, by Ta vacancies", "series": ["Guests in TaSi₂, on the Ta site", "Pt in silicides, on a metal's site"], "method": "Plane-wave PAW DFT in our DFT code, in a neutral periodic cell of the ideal crystal, of fixed size, at 0 K, with no zero-point energy or spin–orbit coupling. The learned potential PET-OMat-S 1.0 proposed starting structures, and gives none of the values. r²SCAN relaxed them with quicker settings: a 2×2×2 k-mesh, a smearing of 0.2 eV, coarser grids, larger cores for a host's late metals, and plane waves that fade out around 390 eV. r²SCAN's energies are single points at those structures, on a 5×5×5 mesh (interpolated from a coarser one) with that cutoff at 570 eV and a search for lower electronic and magnetic states, and are extrapolated from a smearing of 0.1 eV to none. PBEsol, RPBE and optB86b-vdW gave single points on the coarse mesh, with spin only where r²SCAN has moments and with those structures stretched to each one's own lattice, and take r²SCAN's correction for the mesh. Tantalum has 13 valence electrons.", "search": "The potential found 15 forms and tried 44 paths between them. r²SCAN then made 17 relaxations, screened the saddles that could matter by single points, and made 9 climbing-image elastic bands, from bent starts. No saddle's vibrations were calculated. The search allows one vacancy, within 5.9 Å of the guest, and at most one host atom on a wrong site, so it leaves out clusters of vacancies. This is diffusion through the perfect lattice, while in a real film grain boundaries are often much faster.", "definitions": "The migration barrier is the highest saddle of the lowest path found on which the guest can travel without end, over the defect's lowest form. The pair has to travel as a whole, so the vacancy must also get round the guest, or leave it and come back. A binding energy is positive where the two attract. The activation energies are the highest saddle over the lone guest on its site, with and without the cost of making the vacancy, and hold at low temperature while few guests are paired. But where a vacancy costs less than the binding energy, most guests on these sites are paired in equilibrium, so the one with equilibrium vacancies counts from the pair, and equals the migration barrier. Clusters aren't allowed for. A guest that prefers another sort of site has to pay that difference too. A removed host atom goes to a reservoir at either of two limits. Each is where the host meets that pure element (body-centred cubic Ta; diamond-cubic Si) or, if that comes first, where the other element's vacancies cost nothing. Each method has its own limits, which are named as in r²SCAN. These are outer bounds, which ignore antisites, the host's other compounds and any that the guest would form. A relaxation volume is by how much the defect would swell the crystal at a fixed shape (which the bulk modulus also assumes), and directions are on the conventional cell's three axes.", "known_errors": "Against measurements, the main method's activation energies with equilibrium vacancies, taken at a pure element's chemical potential or midway between the two and not at these records' narrower limits, were 51% off on average (2.25 eV, and at worst 101% too high, for Mo in MoSi₂) for 10 cases in TiC, ZrC, NbC, NiAl, MoSi₂, TiSi₂, CoSi₂ and TiN, and 9 were too high. That misses our mark for the values. The other functionals erred alike. The cell's size and the search's limits explain a part. The rest, which wasn't tested, is probably that real samples are off stoichiometry, and diffuse by clusters of defects or along boundaries. So diffusion in a real film may be many decades faster. The barrier wasn't checked apart from the other terms. In tests, a final mesh 1.6 times as dense moved 9 barriers by 0.01 eV on average (0.4% of their size, and 0.03 eV at most), and 21 vacancies' formation energies by 0.03 eV on average (1.4% of their size, and 0.13 eV at most). Cells of twice the size moved 14 barriers by 0.09 eV on average (3.0% of their size, and 0.39 eV at most), and 12 vacancies' formation energies by 0.07 eV on average (2.3% of their size, and 0.29 eV at most). VASP in our DFT code's place moved 7 barriers by 0.01 eV on average (0.3% of their size, and 0.02 eV at most), and 4 vacancies' formation energies by 0.01 eV on average (0.3% of their size, and 0.02 eV at most). The search can miss a lower path or form. Of 53 routes that a test searched again, twice as hard and with other potentials, 4 ended with a saddle or a resting form over 0.1 eV lower, and 2 with one that much higher, by up to 23% of the barrier. Binding energies are less sure in proportion. The denser mesh moved 7 of them by 0.03 eV on average (9% of their size, and 0.06 eV at most), and the larger cells moved 10 by 0.04 eV (10%, and 0.14 eV at most).", "doubts": ["Some of these results are doubtful; see the notes after them."], "host": {"name": "TaSi₂", "structure": "CrSi₂ type", "space_group": "P6_222 (180)", "r²SCAN lattice constants, Å": [4.777, 4.777, 6.556], "r²SCAN bulk modulus, GPa": 196, "supercell": "162 sites, at least 13.11 Å from their images", "formation energy, eV per atom": {"r²SCAN": -0.46, "PBEsol": -0.58, "RPBE": -0.44, "optB86b-vdW": -0.45}, "r²SCAN mean Bader charges, e": {"Ta": 0.94, "Si": -0.47}, "r²SCAN chemical potentials, in eV from the pure elements'": {"Ta-rich": {"Ta": 0.0, "Si": -0.69}, "Si-rich": {"Ta": -1.38, "Si": 0.0}}}, "values": {"migration barrier, eV": {"r²SCAN": 5.8, "PBEsol": 5.65, "RPBE": 5.36, "optB86b-vdW": 5.47}, "vacancy's formation energy, eV": {"against pure Ta": {"r²SCAN": 3.4, "PBEsol": 3.29, "RPBE": 2.99, "optB86b-vdW": 3.09}, "Ta-rich": {"r²SCAN": 3.4, "PBEsol": 3.29, "RPBE": 2.99, "optB86b-vdW": 3.09}, "Si-rich": {"r²SCAN": 2.02, "PBEsol": 1.54, "RPBE": 1.66, "optB86b-vdW": 1.73}}, "activation energy with equilibrium vacancies, eV": {"Ta-rich": {"r²SCAN": 8.82, "PBEsol": 8.64, "RPBE": 8.05, "optB86b-vdW": 8.25}, "Si-rich": {"r²SCAN": 7.44, "PBEsol": 6.9, "RPBE": 6.72, "optB86b-vdW": 6.89}}, "binding energy of the lowest pair, eV": {"r²SCAN": 0.38, "PBEsol": 0.3, "RPBE": 0.3, "optB86b-vdW": 0.31}, "activation energy at a fixed concentration of vacancies, eV": {"r²SCAN": 5.43, "PBEsol": 5.35, "RPBE": 5.06, "optB86b-vdW": 5.16}, "r²SCAN binding energy of a pair 4.98 Å apart, partly with the quicker settings, eV": 0.09, "the path's highest hop that moves the guest": {"in which": "the guest moves 2.83 Å", "its top over the lowest pair, eV": {"r²SCAN": 1.91, "PBEsol": 1.96, "RPBE": 1.67, "optB86b-vdW": 1.77}}, "directions": "That barrier is for travel along [0 0 1] or any equivalent. A vacancy that goes further than 5.9 Å from the guest wasn't tried, and might open more directions at that barrier.", "migration barrier in all three dimensions (an upper bound), eV": {"r²SCAN": 6.18, "PBEsol": 6.0, "RPBE": 5.67, "optB86b-vdW": 5.78}, "agreement": "r²SCAN, PBEsol, RPBE and optB86b-vdW put the migration barrier from 5.36 to 5.80 eV, a spread of 8% of r²SCAN's value."}, "rates": {"about": "Each is log₁₀ of a rate in s⁻¹, as ν exp(−E/kT) with that functional's energy. ν is 3.8 THz, the frequency in a sine-shaped well of the limiting hop's r²SCAN height, length and mass. That leaves out the entropy and the number of equivalent hops, which can add two or more decades, and an error of 0.1 eV is 0.75 decades at 400 °C.", "one pair's passages over the highest saddle": {"100 °C": {"r²SCAN": -65.8, "PBEsol": -63.8, "RPBE": -59.8, "optB86b-vdW": -61.3}, "400 °C": {"r²SCAN": -30.9, "PBEsol": -29.7, "RPBE": -27.6, "optB86b-vdW": -28.4}, "800 °C": {"r²SCAN": -14.7, "PBEsol": -14.0, "RPBE": -12.6, "optB86b-vdW": -13.1}}}, "the lowest form, in r²SCAN": {"form": "The guest is on a site of Ta, 0.22 Å from its centre. Empty site: Ta (3.0 Å from the guest).", "guest's nearest atoms' distances, Å": {"Si": [2.52, 2.54, 2.65, 2.65, 2.66, 2.72, 2.75, 2.87, 2.89, 3.13], "Ta": [3.21, 3.27]}, "guest's Bader charge, e": -1.18, "guest's Bader volume, Å³": 20.6, "guest's moment, μB": 0.0, "relaxation volume, Å³": -5.7, "atoms around the guest (x y z from it, Å)": "Si 1.29 0.45 2.12; Si -1.25 -0.76 2.07; Si -0.06 2.65 -0.06; Si -2.32 1.28 -0.01; Si -1.22 0.45 -2.32; Si 2.44 1.18 -0.14; Si 1.21 -0.83 -2.33; Si -2.41 -1.55 -0.15; Si 2.44 -1.54 -0.10; Si 0.02 -3.13 -0.12; Ta 1.21 1.88 -2.30; Ta 1.21 -2.24 2.06; Ta -1.16 -2.24 -2.30"}, "the highest saddle, in r²SCAN": {"on a hop in which": "an atom of Ta moves 3.27 Å", "that atom's nearest atoms' distances, Å": {"Si": [2.42, 2.43, 2.45, 2.46, 2.81, 3.02, 3.04]}, "guest's nearest atoms' distances, Å": {"Si": [2.49, 2.5, 2.58, 2.65, 2.72, 2.79, 2.8, 2.83, 2.94, 2.96], "Ta": [3.08, 3.19]}, "guest's Bader charge, e": -1.22, "guest's Bader volume, Å³": 20.0, "guest's moment, μB": 0.0, "relaxation volume, Å³": 3.6, "atoms around the guest (x y z from it, Å)": "Si 1.30 -0.54 -2.06; Si -1.25 0.73 -2.04; Si 1.36 0.58 2.11; Si -2.34 -1.22 0.18; Si -1.04 -0.43 2.48; Si -2.30 1.56 0.28; Si 2.48 -1.28 0.20; Si 0.03 -2.82 0.17; Si -0.03 2.92 0.30; Si 2.54 1.51 0.09; Ta -1.19 -2.00 -2.02; Ta 1.23 2.18 -1.99; Ta 1.24 -2.00 2.37"}, "path": {"about": "Energies here are r²SCAN's with the quicker settings, over form A, which is the lowest with the final ones. These hops can be repeated without end, and each round advances the guest by 2.19 Å along [0 0 1] on average.", "forms": {"A": {"energy, eV": 0.0, "form": "The guest is on a site of Ta, 0.22 Å from its centre. Empty site: Ta (3.0 Å from the guest)."}, "B": {"energy, eV": 0.29, "form": "The guest is on a site of Ta, 0.06 Å from its centre. Empty site: Ta (4.9 Å from the guest)."}, "C": {"energy, eV": 0.24, "form": "The guest is on a site of Ta, 0.19 Å from its centre. Empty site: Ta (4.9 Å from the guest)."}, "D": {"energy, eV": 0.25, "form": "The guest is on a site of Ta, 0.1 Å from its centre. Empty site: Ta (4.9 Å from the guest)."}}, "hops": [{"from": "A", "to": "B", "in which": "an atom of Ta moves 3.27 Å", "top, eV": 5.81}, {"from": "B", "to": "C", "in which": "an atom of Ta moves 3.28 Å", "top, eV": 5.48}, {"from": "C", "to": "D", "in which": "an atom of Ta moves 3.29 Å", "top, eV": 5.6}, {"from": "D", "to": "A", "in which": "an atom of Ta moves 3.27 Å", "top, eV": 5.58}, {"from": "A", "to": "A", "in which": "the guest moves 2.83 Å", "top, eV": 1.87}]}, "notes_on_the_results": {"doubts": ["A host atom's hop limits the path, and atoms can take wrong sites well under its top. Cycles with two host atoms on wrong sites weren't tried, so the barrier is an upper bound."]}, "run_times": ["r²SCAN relaxation of the perfect supercell, in our DFT code (162 atoms): 145 s on 16 vCPUs (AMD EPYC).", "r²SCAN single points at the full cutoff, on the fine mesh with a search for lower electronic states, and on the coarse mesh, in our DFT code, 9 runs (161 to 162 atoms): 454 to 1,396 s each on 32 vCPUs (AMD EPYC, Intel Xeon).", "single points in PBEsol, RPBE, optB86b-vdW, in our DFT code, 3 runs (161 to 162 atoms): 385 to 451 s each on 8 vCPUs (AMD EPYC).", "relaxations of a reference crystal or molecule in each functional, in our DFT code, 8 runs (1 to 9 atoms): 11 to 128 s each on 8 vCPUs (AMD EPYC).", "a search for forms and paths with the learned potential PET-OMat-S 1.0, which only proposes structures (161 atoms): 567 s on 8 vCPUs (AMD EPYC).", "a stretch of the search for the lowest path, which is many r²SCAN relaxations and elastic bands, in our DFT code, 4 runs (161 atoms): 3 to 3,570 s each on 16 vCPUs (AMD EPYC).", "single points in PBEsol, RPBE, optB86b-vdW, in our DFT code (161 atoms): 2,311 s on 16 vCPUs (AMD EPYC).", "a search for single sites' forms with the learned potential PET-OMat-S 1.0, which only proposes structures, 2 runs (161 to 162 atoms): 192 to 294 s each on 4 vCPUs (AMD EPYC, Intel Xeon).", "r²SCAN relaxations of one site, in our DFT code, 2 runs (161 to 162 atoms): 199 to 478 s each on 8 vCPUs (AMD EPYC)."]}